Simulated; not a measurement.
{"formula": "C5H6O3", "space_group": "P2_12_12_1", "property": "spin–orbit splittings at the band edges", "method": {"name": "r²SCAN with spin–orbit coupling", "program": "dft", "known_error": "In our tests on 11 semiconductors with no atom heavier than tellurium, r²SCAN's split-off energies were typically 5% under the measured ones (in Carrier and Wei, arXiv:cond-mat/0403409), while its gaps are usually too narrow, and its spin splittings have had only one test against measurement (Sakano et al., arXiv:1205.3005)."}, "notes": ["The bands, and so the gap, were made self-consistent with spin–orbit coupling, with no atom moved.", "Coordinates of k are in the reciprocal axes of the conventional cell.", "The remaining notes are on the crystal's structure and ground state.", "In a crystal of molecules, the gap in r²SCAN+rVV10 was typically 35 to 45% narrower than by G₀W₀ in our tests."], "caution": "The crystal's structure or ground state is in some doubt; see the notes after the results.", "values": {"r²SCAN_gap_without_the_coupling_eV": 4.86, "r²SCAN_gap_with_the_coupling_eV": 4.86, "valence_top_at": "near k = (0, 0.08, 0)", "conduction_bottom_at": "near k = (0.42, 0, 0)", "valence_spin_splitting_meV": 1, "valence_spin_splitting_coefficient_α_eV_Å": "under 0.05", "conduction_spin_splitting_meV": 0}, "structure": {"cell": {"a": 5.07, "b": 6.885, "c": 13.796}, "sites": [["C", "4a", 0.1207, 0.051, 0.0122], ["C", "4a", 0.0681, 0.1181, 0.6245], ["C", "4a", 0.0963, 0.9483, 0.6939], ["C", "4a", 0.1525, 0.1611, 0.1813], ["C", "4a", 0.1203, 0.0499, 0.5216], ["H", "4a", 0.0627, 0.3428, 0.8179], ["H", "4a", -0.0308, 0.9463, 0.4981], ["H", "4a", 0.0865, 0.9922, 0.7698], ["H", "4a", 0.1299, 0.6777, 0.8691], ["H", "4a", 0.1187, 0.1669, 0.4682], ["H", "4a", 0.2056, 0.2334, 0.6442], ["O", "4a", 0.0169, 0.1385, 0.0938], ["O", "4a", 0.0097, 0.5639, 0.5605], ["O", "4a", 0.0524, 0.269, 0.2387]], "relaxed_in": "r²SCAN+rVV10", "starting_structure": "a measured one from the Crystallography Open Database"}, "ground_state": {"method": "r²SCAN+rVV10", "program": "dft", "energy_above_hull_meV_per_atom": 186, "magnetic_order": "none"}, "notes_on_the_results": {"notes": ["Without the coupling, neither edge is a threefold level that lies clear of the other bands, so no split-off energy is given.", "Spins at the valence edge: the band's two branches lie 1.0 meV apart. The edge lies 0.076 Å⁻¹ from Γ, where time reversal makes them meet, and under 1 meV higher than the band there. Near Γ they have no splitting that is linear in k, or one with a coefficient under 0.05 eV Å. The fit gives about 0.007, which is too small to be resolved here.", "Spins at the conduction edge: the band's two branches lie within 1 meV of each other. The edge lies 0.103 Å⁻¹ from the zone-boundary point k = (0.5, 0, 0), where time reversal makes them meet, and 12 meV lower than the band there. That is more than the splitting, so the edge has been moved by something else, and no linear coefficient describes it.", "The remaining notes are on the crystal's structure and ground state.", "The crystal's relaxation moved far from the starting structure.", "Its volume ends 10% smaller and its cell's b ends 8% shorter than in the measured structure from which it began. The calculation leaves out thermal and zero-point expansion.", "Learned potentials relaxed some other structures of this formula and put them higher, and DFT didn't calculate them, so one may still be lower."]}, "run_times": {"this_property": ["r²SCAN single point (56 atoms, 24 k-points): 30 s on 4 vCPUs (Intel Xeon).", "r²SCAN single point (56 atoms, 80 k-points): 25 s on 16 vCPUs (Intel Xeon).", "r²SCAN single point with band energies, 2 runs (56 atoms, 24 k-points): 16 s (bands at 15 k-points) and 51 s (bands at 69 k-points) on 16 vCPUs (Intel Xeon).", "r²SCAN+SOC single point with band energies (56 atoms, 24 k-points, with a search for the band edges over many further k-points): 3.2 min on 16 vCPUs (Intel Xeon).", "Together these used 77 vCPU-minutes."]}}